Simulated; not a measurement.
{"formula": "CaIrF5", "space_group": "C2/c", "property": "effective masses", "method": {"name": "r²SCAN without spin–orbit coupling or phonons, as the bare bands' conductivity masses, averaged over each edge's carriers at 300 K", "program": "The DFT code and BoltzTraP2 26.3.1"}, "notes": ["A carrier's mass is the harmonic mean over directions.", "The distance to the next band is the least at one k-point, among the states within 0.1 eV of the edge.", "Spin–orbit coupling on its heavy atoms can change the masses markedly.", "Values are capped at 50 mₑ. A heavier mass is only rough, and the interpolation's noise can make it far too light.", "Coordinates of k are in the reciprocal axes of the conventional cell.", "The remaining notes are on the crystal's structure and ground state.", "In our tests on compounds of Rh, Ir, Pd, Pt or Au with oxygen or a halogen, the gap in r²SCAN was typically 30 to 50% narrower than HSE06's, which may itself be too wide.", "With spin–orbit coupling a gap in r²SCAN is usually too narrow, so it needn't be nearer the real one than the gap without."], "caution": "Some of these results are doubtful; see the notes after them.", "structure": {"cell": {"a": 9.143, "b": 6.671, "c": 7.604, "beta": 114.36}, "sites": [["Ca", "4e", 0, 0.4636, 0.25], ["Ir", "4a", 0, 0, 0], ["F", "4e", 0, 0.1018, 0.25], ["F", "8f", 0.01, 0.2995, 0.9721], ["F", "8f", 0.2378, 0.0259, 0.6238]], "relaxed_in": "r²SCAN", "starting_structure": "a calculated one from the Alexandria database"}, "values": {"electron_mass_mₑ": 1.7, "electron_masses_by_direction_mₑ": {"along c": 0.61, "along b": 8.9, "normal to the bc plane": "over 50"}, "electron_density_of_states_mass_mₑ": 5.2, "effective_density_of_conduction_states_at_300_K_per_cm3": 3e+20, "conduction_bottom_at": "zone-boundary point k = (1, 0, 0)", "distance_to_the_next_conduction_band_eV": 1.15, "hole_mass_mₑ": 4.5, "hole_masses_by_direction_mₑ": {"along c": 1.6, "normal to the bc plane": 27, "along b": 42}, "hole_density_of_states_mass_mₑ": 7.7, "effective_density_of_valence_states_at_300_K_per_cm3": 5.4e+20, "valence_top_at": "zone-boundary point k = (1, 0, 0)", "distance_to_the_next_valence_band_eV": 0.09}, "ground_state": {"method": "r²SCAN", "program": "dft", "energy_above_hull_meV_per_atom": 57, "magnetic_order": "none"}, "notes_on_the_results": {"notes": ["Electrons, whose edge lies at the zone-boundary point k = (1, 0, 0): 0.61 mₑ along c, 8.88 along b and 67 normal to the bc plane, with a harmonic mean of 1.70. Their density-of-states mass, with all bands and valleys, is 5.22 mₑ. At the edge's own wavevector, the next band lies 1.22 eV higher. Among the states within 0.1 eV of the edge, that vertical distance falls to about 1.15 eV.", "The gap of these bands, 1.52 eV, is well under HSE06's with spin–orbit coupling, 3.05, so their edges may be other states than the real ones, or have other shapes."], "on_the_method": {"known_error": "We have no test on bands as narrow as its holes', whose masses depend strongly on the functional, and whose real carriers often hop as small polarons."}}, "run_times": {"this_property": ["r²SCAN single point with band energies, 5 runs (14 atoms, 48 k-points): from 9 s (bands at 72 k-points) to 12 s (bands at 320 k-points) on 16 vCPUs (AMD EPYC), summing to 51 s.", "BoltzTraP2, band interpolation and Boltzmann transport (14 atoms, 5 bands, 593 irreducible k-points): 8 s on 4 vCPUs (AMD EPYC).", "Together these used 14 vCPU-minutes."]}}